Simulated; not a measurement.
{"formula": "KNa2CrH6", "space_group": "P2_1/c", "property": "effective masses", "method": {"name": "r²SCAN without spin–orbit coupling or phonons, as the bare bands' conductivity masses, averaged over each edge's carriers at 300 K", "program": "The DFT code and BoltzTraP2 26.3.1", "known_error": "We have no test on magnets or on bands as narrow as its holes', whose masses depend strongly on the functional, and whose real carriers often hop as small polarons."}, "notes": ["A carrier's mass is the harmonic mean over directions.", "The distance to the next band is the least at one k-point, among the states within 0.1 eV of the edge.", "A density-of-states mass is that of one band with both spins which would hold as many carriers.", "The moments are held in their order, which a real crystal may have lost at 300 K. Another order, even of nearly the same energy, can halve or double a heavy mass.", "Values are capped at 50 mₑ. A heavier mass is only rough, and the interpolation's noise can make it far too light.", "Coordinates of k are in the reciprocal axes of the conventional cell.", "The remaining notes are on the crystal's structure and ground state.", "r²SCAN can choose the wrong magnetic order, or give one to a crystal that really has none."], "caution": "Some of these results are doubtful; see the notes after them.", "values": {"electron_mass_mₑ": 0.75, "electron_masses_by_direction_mₑ": {"along b": 0.48, "along a": 0.89, "normal to the ab plane": 1.3}, "electron_density_of_states_mass_mₑ": 0.5, "effective_density_of_conduction_states_at_300_K_per_cm3": 8.9e+18, "conduction_bottom_at": "Γ", "distance_to_the_next_conduction_band_of_its_spin_eV": 0.52, "distance_to_the_conduction_bottom_of_the_other_spin_eV": 0.78, "hole_mass_mₑ": "over 50", "hole_masses_by_direction_mₑ": {"along b": 25, "at 6° from c": "over 50", "at 6° from the normal to the bc plane": "over 50"}, "hole_density_of_states_mass_mₑ": 33, "effective_density_of_valence_states_at_300_K_per_cm3": 4.7e+21, "valence_top_at": "zone-boundary point k = (0.5, 0.5, 0)", "distance_to_the_next_valence_band_of_its_spin_eV": 0.0, "distance_to_the_valence_top_of_the_other_spin_eV": 0.5}, "structure": {"cell": {"a": 5.475, "b": 5.891, "c": 9.642, "beta": 124.41}, "sites": [["K", "2a", 0, 0, 0], ["Na", "4e", 0.2192, 0.0089, 0.7206], ["Cr", "2d", 0.5, 0, 0.5], ["H", "4e", 0.2219, 0.1428, 0.4933], ["H", "4e", 0.232, 0.6929, 0.8585], ["H", "4e", 0.4561, 0.1589, 0.335]], "relaxed_in": "r²SCAN", "starting_structure": "a calculated one from the Alexandria database"}, "ground_state": {"method": "r²SCAN", "program": "dft", "energy_above_hull_meV_per_atom": 36, "magnetic_order": "ferromagnetic"}, "notes_on_the_results": {"notes": ["Holes, whose edge lies at the zone-boundary point k = (0.5, 0.5, 0): 25.3 mₑ along b, 160 at 6° from c and 190 at 6° from the normal to the bc plane, with a harmonic mean of 59. Their density-of-states mass, that of one band with both spins which would hold as many carriers as all their valleys do, is 32.8 mₑ. Two bands of one spin meet at the edge, to within 5 meV. The other spin's edge lies about 0.50 eV lower.", "HSE06 puts the valence top at Γ, so the holes' masses may differ from these.", "The remaining notes are on the crystal's structure and ground state.", "Without a U, the gap in r²SCAN of a compound with moments on an open d shell can be several times too narrow."]}, "run_times": {"this_property": ["r²SCAN single point with band energies, 7 runs (20 atoms, 192 k-points, spin-polarised): from 16 s (bands at 1 k-point) to 48 s (bands at 320 k-points) on 16 vCPUs (Intel Xeon), summing to 2.8 min.", "BoltzTraP2, band interpolation and Boltzmann transport (20 atoms, 8 bands, 492 irreducible k-points): 21 s on 4 vCPUs (Intel Xeon).", "Together these used 45 vCPU-minutes."]}}